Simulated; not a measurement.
{"formula": "Ce2N2Se", "space_group": "P-3m1", "property": "Raman spectrum", "method": {"name": "harmonic modes at Γ, from force constants, Born charges and Raman tensors by perturbation theory in r²SCAN, with Placzek's formula for a powder's areas at 532 nm and 300 K, off resonance", "program": "The DFT code, with our own scripts for the modes, their symmetries and their areas", "known_error": "In our tests on 40 insulators, half of 110 measured Raman lines were met within 1.4%, and nine in ten within 7%; the line of largest area was the one that is measured strongest in 8 of 10 crystals (whose spectra we took from memory), and no efficiency was set against a measured one."}, "notes": ["Strongest means of largest area. Widths aren't calculated, and a narrow line may stand taller.", "Only a few kinds of bond are examined in naming a mode's motion, so it may also stretch others.", "The remaining notes are on the crystal's structure and ground state.", "The gap in r²SCAN is typically 20 to 30% too narrow, by our tests."], "caution": "Some of these results are doubtful; see the notes after them.", "structure": {"cell": {"a": 3.929, "c": 6.984}, "sites": [["Ce", "2d", "1/3", "2/3", 0.2972], ["N", "2d", "1/3", "2/3", 0.6239], ["Se", "1a", 0, 0, 0]], "relaxed_in": "r²SCAN", "starting_structure": "a calculated one from the Materials Project"}, "values": {"lines_allowed_by_symmetry": 4, "strongest_line_cm-1": 380, "strongest_line_percent_of_area": 70, "strongest_line_efficiency_1e-9_per_cm_per_sr": 10000, "total_efficiency_1e-9_per_cm_per_sr": 15000, "lines": [{"frequency_cm-1": 117, "symmetry": "Eg", "area_percent_of_strongest": 12, "kinetic_energy_and_motion": "Ce 100%"}, {"frequency_cm-1": 209, "symmetry": "A1g", "area_percent_of_strongest": 17, "kinetic_energy_and_motion": "Ce 97%"}, {"frequency_cm-1": 380, "symmetry": "Eg", "area_percent_of_strongest": 100, "kinetic_energy_and_motion": "N 100%; stretches Ce–N"}, {"frequency_cm-1": 445, "symmetry": "A1g", "area_percent_of_strongest": 13, "kinetic_energy_and_motion": "N 97%; stretches Ce–N"}], "optical_modes_by_where_symmetry_allows_them": {"Raman": "2A1g + 2Eg", "infrared": "2A2u + 2Eu"}, "mean_electronic_permittivity": 11.7}, "ground_state": {"method": "r²SCAN", "program": "dft", "energy_above_hull_meV_per_atom": 0, "magnetic_order": "none"}, "notes_on_the_results": {"notes": ["With a least direct gap of only 1.15 eV in r²SCAN, the Raman strengths are rough, and in our test a gap of 1.2 eV gave ZnO the wrong strongest line. They grow fast as a gap narrows, so any error in the gap shows in them, and a laser of 2.33 eV that is near the real gap, or above it, gives other strengths, by resonance.", "A separate calculation of its harmonic spectrum, by frozen waves, found no imaginary mode at its own wavevectors."]}, "run_times": {"this_property": ["r²SCAN DFPT Γ-point phonons, permittivity and Born charges with their ground state (5 atoms, 288 k-points, 288-point k-mesh for the field's response in a reduced basis, 2,160-point k-mesh for the sum of the electric susceptibility): 2.4 min on 16 vCPUs (AMD EPYC).", "r²SCAN DFPT Raman tensors and χ⁽²⁾ with their ground state (5 atoms, 144 k-points, 256-point k-mesh for the field's response in a reduced basis): 2.0 min on 16 vCPUs (AMD EPYC).", "Together these used 71 vCPU-minutes."]}}